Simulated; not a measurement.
{"formula": "NiGeP", "space_group": "P2_1/c", "property": "orbital make-up of the electronic states", "method": {"name": "r²SCAN, with Löwdin's projections of the states", "program": "our DFT code", "known_error": "In our tests on 61 crystals, our DFT code and VASP agreed within 0.05 eV on a centre and 1 point on a share nine times in ten, but another choice of orbitals often changes a share by 10 to 60% of itself, and typically moves a centre by 0.1 eV, or by 0.3 for an early metal's d and 0.7 for a metal's p."}, "notes": ["Our DFT code projects the states on free atoms' orbitals, made orthogonal by Löwdin's method, and our own script averages over energy, so counts and shares are approximate.", "A shell's centre is the mean energy of the middle 80% of its filled states, over all its element's atoms, and its marks are the means around their 10% and 90% points. Its count includes its share of the bonds, so a formally empty shell has one too.", "Energies are from the Fermi level, and states are counted down to −12 eV, or −17 for Ge 4s, Ge 4p and P 3p. A shell may have gaps between its marks, so its centre is a mean and needn't be a level. Weight in a distant band can pull a mark far out, and the centre too.", "Densities of states are of both spins, and are converged to about 5%, except beside narrow peaks and in dips. Those at the Fermi level are averaged over about 0.1 eV, so beside a steep edge they take in its tail.", "The rest of the states lies in shells that aren't named, such as most elements' outer s, or in no orbital, as between the atoms. Most metals' empty p shells aren't projected on, so their neighbours' counts and shares take in part of that weight."], "values": {"filled_shells": {"Ni 3d": {"electrons_per_atom": 8.8, "centre_eV": -2.99, "lower_mark_eV": -4.7, "upper_mark_eV": -1.7}, "Ge 4s": {"electrons_per_atom": 1.6, "centre_eV": -8.47, "lower_mark_eV": -12.3, "upper_mark_eV": -3.5}, "Ge 4p": {"electrons_per_atom": 2.6, "centre_eV": -3.98, "lower_mark_eV": null, "upper_mark_eV": -1.0}, "P 3p": {"electrons_per_atom": 3.6, "centre_eV": -4.19, "lower_mark_eV": -8.2, "upper_mark_eV": -1.1}}, "states_at_the_fermi_level_per_eV_per_atom": 0.13, "mean_states_per_eV_per_atom_in_ranges_from_the_fermi_level": {"−1.5 to 0 eV": 0.4, "−0.3 to 0 eV": 0.11, "0 to 0.3 eV": 0.17, "0 to 1.5 eV": 0.36}, "shares_at_the_fermi_level_percent": {"Ni 3d": 35, "P 3p": 29, "Ge 4p": 22, "Ge 4s": 5, "the rest": 8}, "states_at_the_fermi_level_per_eV_per_atom_of_its_element": {"Ni 3d": 0.13, "Ge 4s": 0.021, "Ge 4p": 0.085, "P 3p": 0.11}}, "structure": {"cell": {"a": 5.874, "b": 5.784, "c": 5.875, "beta": 119.97}, "sites": [["Ni", "4e", 0.2251, 0.0132, 0.4936], ["Ge", "4e", 0.3382, 0.6333, 0.6784], ["P", "4e", 0.1588, 0.1293, 0.8201]], "relaxed_in": "r²SCAN", "starting_structure": "a calculated one from the Alexandria database"}, "ground_state": {"method": "r²SCAN", "program": "our DFT code", "energy_above_hull_meV_per_atom": 47, "magnetic_order": "none"}, "notes_on_the_results": {"notes": ["Part of Ge 4p lies far down, among the s bands, which pull its lower mark down to −10.2 eV, so that isn't given as a value.", "Within 1.5 eV of the Fermi level the density of states, per eV and atom and averaged over about 0.1 eV, is highest (0.71) at the lower end of that range. Within 1.5 eV of the Fermi level it is lowest (0.10) at −0.15 eV."]}, "run_times": {"this_property": ["Our DFT code, r²SCAN single point with density of states (12 atoms, 294 k-points, 2,028-point k-mesh for the density of states): 52 s on 16 vCPUs (AMD EPYC)."]}}